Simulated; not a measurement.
{"formula": "BaCu3Ga2", "space_group": "C2/m", "property": "optical response and colour of a metal", "method": {"name": "r²SCAN", "program": "dft", "known_error": "In our tests on 21 metals, its reflectance near 633 nm missed the measured one by 4 percentage points in the median, but by 19 to 28 in copper, TiN and AuAl₂, and in an earlier test by 38 in VN."}, "notes": ["The spectrum is that of independent particles, without local fields or spin–orbit coupling. The free electrons' damping isn't calculated, but taken as 0.1 eV. The transitions between bands are smeared by 0.1 eV, and their lifetimes, which would smooth peaks and dips, are left out.", "A reflectance is a flat surface's at normal incidence, and the colour is that of its mirror reflection in daylight. They and ε are means over polarisations. The film is free-standing and has that mean ε, and the sunlight is AM1.5G. The sphere is far smaller than the wavelength, and a value for a range is a mean over photon energy.", "r²SCAN puts the filled d bands of Cu too high, so any transitions from them begin too low, in a true metal by some tenths of an eV.", "The lowest plasmon is taken as the first energy at which ε₁ rises through zero with an ε₂ under 2, or under 5 if that zero is sharp. The strongest peak of energy loss can lie far higher. Over 8 eV ε₁ often grazes zero, so the plasmon can be many eV wide, and another zero could have counted. Its energy hasn't been tested against measurement."], "values": {"unscreened_plasma_energy_of_free_electrons_eV": 4.0, "least_unscreened_plasma_energy_over_polarisations_eV": 2.37, "polarisation_of_plasmon_and_onset": "in the direction in which the crystal conducts best", "lowest_plasmon_eV": 11.02, "interband_onset_eV": null, "reflectance_percent": {"450 nm": 50, "550 nm": 56, "633 nm": 61, "650 nm": 62}, "permittivity_at_633_nm": {"ε1": -4.9, "ε2": 13}, "interband_ε2": {"0.5 eV": 76, "0.75 eV": 53, "1 eV": 39, "1.25 eV": 22, "1.5 eV": 15, "2 eV": 12, "3 eV": 8.6, "5 eV": 5.3}, "plasmonic_quality_−ε1/ε2_at_633_nm": 0.39, "colour_CIELAB": {"L*": 80, "a*": 1, "b*": 6, "C*": 6}, "sunlight_absorbed_by_an_opaque_piece_percent": 36, "daylight_through_a_10_nm_film_percent": 34, "width_of_hyperbolic_range_eV": 0.0, "absorption_of_a_small_sphere_in_water_um2_per_um3": {"400 to 700 nm": 25, "700 to 1350 nm": 4.5}, "mean_interband_ε2_from_800_to_2500_nm": 38}, "structure": {"cell": {"a": 15.927, "b": 4.24, "c": 7.91, "beta": 115.86}, "sites": [["Ba", "4i", 0.1493, 0, 0.0953], ["Cu", "4i", 0.0151, 0, 0.6621], ["Cu", "4i", 0.3003, 0, 0.5344], ["Cu", "4i", 0.4114, 0, 0.3799], ["Ga", "4i", 0.1588, 0, 0.5872], ["Ga", "4i", 0.4714, 0, 0.7531]], "relaxed_in": "r²SCAN", "starting_structure": "a calculated one from the Alexandria database"}, "ground_state": {"method": "r²SCAN", "program": "dft", "energy_above_hull_meV_per_atom": 65, "magnetic_order": "none"}, "notes_on_the_results": {"notes": ["The free electrons' plasma energy is 4.00 eV (4.7 along b, 4.5 at 5° from a and 2.4 nearly perpendicular to the ab plane). The plasmon is given for light polarised in the direction in which the crystal conducts best. With the transitions between bands, the lowest plasmon lies at 11.02 eV, where that polarisation's ε₁ rises through zero and ε₂, with the free electrons' part, is 0.95.", "For light polarised in the direction in which the crystal conducts best, the ε₂ of the transitions between bands is already over 1 at 0.3 eV, the lowest energy that is looked at, so no onset is given. A clear window, in which it stays under 1 just above the plasmon, is looked for only where the plasmon lies under 5 eV.", "At 633 nm, by axis, ε is −9.9 + 12i along b, −7.4 + 7.3i at 9° from a and 2.7 + 19i nearly perpendicular to the ab plane. Depending on the polarisation, the reflectance runs from 51 to 66%, a contrast of 16 points by the unrounded values.", "The absorption of a small sphere of it in water has no strong, clear peak between 0.5 and 5 eV, but rises to 93 μm² per μm³ by 5 eV. The sphere's plasmon needs ε₁ near −3.5 and a small ε₂.", "From 0.78 eV to 2.18 eV, ε₁ is negative for one polarisation and positive for another. But to count as hyperbolic it has to be larger in size than ε₂ in both, and no such range is 0.05 eV wide. Within that stretch it comes nearest at 1.12 eV, where ε is −39 + 30i at 8° from a and 6.9 + 23i nearly perpendicular to the ab plane.", "The remaining notes are on the crystal's structure and ground state.", "Another structure of this formula, one from Alexandria in space group Cmcm, lies 24 meV per atom below the crystal."]}, "run_times": {"this_property": ["r²SCAN single point with independent-particle optics (12 atoms, 288 k-points, 175 bands, k·p interpolation between the k-points): 1.8 min on 16 vCPUs (Intel Xeon)."]}}